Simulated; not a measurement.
{"formula": "Mg7Ga", "space_group": "I4/mmm", "property": "plasma frequency and Fermi velocity", "method": {"name": "r²SCAN", "program": "The DFT code and BoltzTraP2 26.3.1", "known_error": "In our tests on 28 metals, its plasma frequencies missed the measured ones by 13% in the median and were mostly too high, most of all in the magnets Fe and FeSn, at 1.7 and 2.6 times the measured."}, "notes": ["BoltzTraP2 interpolated the bands from 712 irreducible k-points. The sums over the Fermi surface are at 300 K, without spin–orbit coupling. The plasma frequency is Drude's, unscreened. All electrons are taken to have one mean free path λ, which isn't calculated. Correlations that make electrons heavier are left out."], "structure": {"cell": {"a": 4.387, "c": 17.762}, "sites": [["Mg", "2a", 0, 0, 0], ["Mg", "4e", 0, 0, 0.2479], ["Mg", "8g", 0, 0.5, 0.1192], ["Ga", "2b", 0, 0, 0.5]], "relaxed_in": "r²SCAN", "starting_structure": "a calculated one from the Alexandria database"}, "values": {"plasma_frequency_eV": 6.96, "rms_fermi_velocity_1e5_m_per_s": 10.7, "resistivity_times_mean_free_path_1e-16_ohm_m2": 11.2, "lowest_plasma_frequency_eV": 6.27, "highest_plasma_frequency_eV": 7.29, "resistivity_times_mean_free_path_along_best_axis_1e-16_ohm_m2": 10.2, "resistivity_times_mean_free_path_along_worst_axis_1e-16_ohm_m2": 13.6}, "ground_state": {"method": "r²SCAN", "program": "dft", "energy_above_hull_meV_per_atom": 36, "magnetic_order": "none"}, "notes_on_the_results": {"notes": ["The plasma frequency is 7.29 eV in the ab plane and 6.27 along c, with a root mean square of 6.96. On their own k-mesh, these sums have 0.35 states per eV and atom at the Fermi level.", "The resistivity times λ is 10.2 × 10⁻¹⁶ Ω m² in the ab plane and 13.6 along c, with a harmonic mean of 11.2."]}, "run_times": {"this_property": ["r²SCAN single point with band energies, 2 runs (8 atoms, 243 k-points): 12 s (bands at 108 k-points) and 14 s (bands at 60 k-points) on 4 vCPUs (AMD EPYC).", "r²SCAN single point with band energies, 5 runs (8 atoms, 243 k-points): from 7 s to 12 s (both of those: bands at 320 k-points) on 16 vCPUs (AMD EPYC), summing to 45 s.", "BoltzTraP2, band interpolation and Boltzmann transport, 4 runs (8 atoms, 7 bands): from 10 s (712 irreducible k-points) to 12 s (108 irreducible k-points) on 4 vCPUs (AMD EPYC), summing to 44 s.", "Together these used 17 vCPU-minutes."]}}